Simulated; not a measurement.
{"property": "capture of carriers at a defect's level", "host": "crystalline InGaZnO₄, with Ga and Zn ordered in rows", "formula": "InGaZnO4", "space_group": "P2/m", "defect": "Al on a site of Zn next to an interstitial F", "symbol": "Al_Zn–F_i", "level": "(+1/0)", "series": ["Capture at the levels of Al_Zn–F_i in crystalline InGaZnO₄, with Ga and Zn ordered in rows", "Capture at the (+1/0) level of Al_Zn in crystalline InGaZnO₄, with Ga and Zn ordered in rows, alone and with a neighbouring defect", "Capture at the (+1/0) level of F_i in crystalline InGaZnO₄, with Ga and Zn ordered in rows, alone and with a neighbouring defect"], "method": "Every value is calculated by DFT, and not measured, in our plane-wave PAW DFT code. Each is under its method's name: the screened hybrid HSE06; DD-r²SCAN, which is r²SCAN with a share of 1/ε∞ = 0.247 of unscreened exact exchange; the middle-range hybrid HISS; or plain r²SCAN, whose gap is too narrow. The cell has 168 sites, on r²SCAN's lattice, with one mean-value k-point and smooth cutoffs centred on 510 eV (HSE06 and HISS) and 570 eV (DD-r²SCAN and r²SCAN). Each charge's start came from a search of many sites, shapes and spins in r²SCAN and HSE06, on an earlier build. HSE06 relaxed those starts. To find two states that a downhill path joins, one charge's structure is then given the other charge and relaxed. Each method relaxed both states at those spins, and followed each along the line through the minima, with closed shells kept unpolarised. Lower electronic states were searched for at both minima's structures, and not at the other points. The points take a looser SCF tolerance than the default, which moved a test's energy by under 0.2 meV. Where the carrier leaves its orbital on the defect, the difference of the two curves is extended as a straight line. Levels have Kumagai and Oba's correction (Phys. Rev. B 89, 195205), and count from that method's own band edges. The ions beyond the cell are added, as a second vibration that a point charge displaces, to the relaxation energies, Huang–Rhys factors, light, barriers and cross-sections. Cross-sections follow Alkauskas, Yan and Van de Walle (Phys. Rev. B 90, 075202), on each method's anharmonic curves. All take HSE06's electron–phonon coupling with the bands within 26 meV of the edge, uncorrected for the cell's charge, and a point charge's Sommerfeld factor at HSE06's harmonic mean mass. That analysis is by our own code. There is no spin–orbit coupling, dispersion term, vibrational entropy or narrowing of the gap by vibrations.", "lab_check": {"result": "This kind missed most of the marks that were set before it was compared with measurements. Only its levels passed. The figures are HSE06's, mostly for Si, Ge and GaN, and no gate oxide or silicon nitride was checked.", "levels": "Passed in HSE06 and DD-r²SCAN, and missed in the other two. 55 of 57 were found, and missed by 0.13 eV on average (10% of the gap), and by up to 0.67. DD-r²SCAN's missed by 0.13, HISS's by 0.18 and r²SCAN's by 0.28. Differences within a host missed by 0.14 eV, which is 90% of their mean size, though those over 0.2 eV had the right sign in 93% of pairs. The only three in oxides (Ga₂O₃ and ZnO) were all about 0.4 eV too shallow (34 to 71% of their depth). HSE06's gaps of GaN and AlN are 8% too narrow, and the other hybrids' 5 to 16% too wide. Oxides' gaps may be further off.", "relaxation_energies": "Missed. 20 were too large by 0.17 eV on average (53% of the measured mean), as an offset and not a factor, and the other hybrids' were larger still. In GaN about 0.07 eV of that comes from how the measured ones are defined. Changes within a host were good to 28%, and those over 0.1 eV had the right sign in 96% of pairs. Ten phonon energies were 37% too low, largely as they leave out the ions beyond the cell.", "light": "Missed. All 16 energies were too low, by 0.45 eV on average (17%; DD-r²SCAN's missed by 12% and HISS's by 11%) and by up to 1.3 in ZnO, though changes over 0.2 eV within a host all had the right sign. Ten widths in GaN were within 11% on average, but their order was unreliable.", "cross_sections": "Missed badly. 30 of 44 got a value. The 16 that release under three times their relaxation energy were off by a median factor of 10, and by up to 10⁵. The other 14 were off by a median factor of about 6,000, and by up to 10¹⁰ or more, nearly all too low, as were all 7 at attractive centres.", "barriers": "Missed. The cross-sections' own had a value for only 11, which missed by 0.02 eV on average, or as much as their size. Of the 16 classical barriers on the curves, 8 were under 0.1 eV, and the rest were 0.12 to 2.3 eV. So a high barrier or a small cross-section here doesn't show that the real capture is slow."}, "known_error": "A random sample, of 69 levels of 25 defects, was repeated in HSE06 in a cell about twice as large, at one k-point. In gaps over 2 eV the levels moved by 0.3% of the gap on average, the relaxation energies by 1.5% of their mean and the barriers by 5% of theirs. In narrower gaps those were 1.3%, 7% and 27%, the last mostly in a few cases. Cross-sections typically moved under twofold, but at worst by over 10⁵ (in Ge). By the later, fuller set of those repeats, about one in nine distances between the minima, and one in seven Huang–Rhys factors, moved by 10% or more. Searching 26 crossings in all coordinates changed their barriers by about 20% of their mean, and lowered 5 by over 0.1 eV. In a small cell, VASP's HSE06 repeated 172 sums of the two relaxation energies to 0.3% of their mean in the wider gaps, and to 0.5% in the narrower. In one more it ended in another electronic state, and was 55% higher. A barrier that rests on an extended curve is rough. Searching 61 defects again, with three times the random moves, found a lower state at 7 of their 183 stable charges (4%).", "definitions": "Q is the mass-weighted distance along the straight line from the higher charge's minimum (x = 0) to the lower's (x = 1). A charge's relaxation energy is its energy at the other's structure above its own minimum. Its phonon energy is from the cell's curvature along Q about that minimum, and its Huang–Rhys factor counts the phonons in its relaxation. A barrier on the curves is the least classical energy at which the two states meet, with the carrier at its band's edge. Tunnelling or a crossing off the line can make a real activation energy far lower, and a repulsive centre's field adds to it. Marcus's is (released − λ)²/4λ, for the mean relaxation energy λ, where the two are within twofold. A capture is inverted if it releases more than the final charge's relaxation energy. Light's energies are vertical ones, between the level and that band's edge. They're given where they lie in the gap and both charges keep the carrier on the defect, and don't show that it glows. A width is at half height, for a Gaussian. It takes one vibration along the line for all those in the cell, and so is narrower than they would give wherever soft and stiff ones both take part. A cross-section is for direct capture by many phonons alone, into one final structure, and is the coefficient over √(3kT/m), with the density-of-states mass. It leaves out capture through excited or hydrogen-like states, other vibrations, Auger capture and light, so a real one can be far larger. The carrier is taken to be in its band, though many oxides trap holes by themselves. A host's atom between the sites, with an empty site beside it, has sometimes just swung aside by about 1 Å, with its bonds whole. A small v is a vacancy.", "notes_with_values_in_HSE06_unless_they_name_another_method": ["Some of these results are doubtful; see the notes after them."], "band_gap_eV": {"HSE06": 3.02, "DD-r²SCAN": 4.08, "HISS": 4.04, "r²SCAN": 1.79}, "level_above_valence_band_eV": {"HSE06": 0.51, "DD-r²SCAN": 1.15, "HISS": 1.06, "r²SCAN": -0.3}, "distance_between_the_minima_u½Å": {"HSE06": 4.5, "DD-r²SCAN": 4.45, "HISS": 4.53, "r²SCAN": 5.74}, "longest_move_of_an_atom_Å": {"HSE06": 0.44, "DD-r²SCAN": 0.4, "HISS": 0.4, "r²SCAN": 0.73}, "part_of_each_relaxation_energy_from_ions_beyond_the_cell_eV": 0.26, "states": [{"charge": 1, "net_spin_μB": 1, "structure_in_HSE06": "One O lies between the sites, with 1 Al at 1.84 Å, 1 Ga at 1.87 Å and 1 F at 2.14 Å. One Al lies on a 5-fold site of Zn, with 5 O at 1.81 to 2.21 Å and 1 F at 1.83 Å. One F lies between the sites, with 1 Al at 1.83 Å, 1 Ga at 1.90 Å and 2 O at 2.14 to 2.45 Å. A 4-fold site of O is empty, 1.22 Å from the O, 2.15 Å from the Al and 1.29 Å from the F.", "relaxation_is_a_rough_one_from_an_extended_curve_in": "HSE06 and r²SCAN", "relaxation_energy_eV": {"HSE06": 1.35, "DD-r²SCAN": 1.14, "HISS": 1.31, "r²SCAN": 0.59}, "phonon_energy_meV": {"HSE06": 22, "DD-r²SCAN": 23, "HISS": 23, "r²SCAN": 18}, "Huang_Rhys_factor": {"HSE06": 53.0, "DD-r²SCAN": 42.0, "HISS": 49.0, "r²SCAN": 22.0}}, {"charge": 0, "net_spin_μB": 0, "structure_in_HSE06": "One Al lies on a 5-fold site of Zn, with 5 O at 1.79 to 2.16 Å and 1 F at 1.84 Å. One F lies between the sites, with 1 Al at 1.84 Å, 1 Ga at 1.90 Å, 1 Zn at 2.11 Å and 3 O at 2.29 to 2.34 Å. Those two atoms are 1.84 Å apart. Of the host's other atoms, these have drawn apart: Ga–O from 1.89 to 3.05 Å.", "relaxation_energy_eV": {"HSE06": 1.57, "DD-r²SCAN": 1.65, "HISS": 1.71, "r²SCAN": 0.89}, "phonon_energy_meV": {"HSE06": 28, "DD-r²SCAN": 28, "HISS": 28, "r²SCAN": 22}, "Huang_Rhys_factor": {"HSE06": 50.0, "DD-r²SCAN": 53.0, "HISS": 55.0, "r²SCAN": 32.0}}], "electron_capture": {"reaction": "Al_Zn–F_i(+1) + e⁻ → Al_Zn–F_i(0)", "centre": "attractive", "energy_released_eV": {"HSE06": 2.51, "DD-r²SCAN": 2.94, "HISS": 2.98, "r²SCAN": 2.09}, "Marcus's_barrier_eV": {"HSE06": 0.19, "DD-r²SCAN": 0.43, "HISS": 0.36, "r²SCAN": 0.62}, "emitted_light_eV": {"HSE06": 0.94, "DD-r²SCAN": 1.28, "HISS": 1.27, "r²SCAN": 1.2}, "its_width_at_0_K_eV": {"HSE06": 0.48, "DD-r²SCAN": 0.5, "HISS": 0.51, "r²SCAN": 0.35}, "absorbed_light_that_frees_the_carrier_eV": {"DD-r²SCAN": 4.07}, "doubts_on_the_cross_section": "An attractive centre often captures much faster through its hydrogen-like states.", "direct_multiphonon_cross_section_at_300_K_cm²": {"HSE06": 2.5e-18, "DD-r²SCAN": 8.4e-20, "HISS": 1.4e-19}, "its_range_among_the_hybrids_in_decades": 1.5, "in_HSE06": {"coupling_eV_per_u½Å": 0.0079, "coupling_taken_at": "Al_Zn–F_i(+1)", "Sommerfeld_factor_at_300_K": 6.9, "coefficient_at_300_K_cm³_per_s": 5.8e-11, "cross_section_cm²": {"150 K": 5.8e-19, "450 K": 6.8e-18}, "its_activation_energy_near_300_K_eV": 0.07}}, "hole_capture": {"reaction": "Al_Zn–F_i(0) + h⁺ → Al_Zn–F_i(+1)", "centre": "neutral", "energy_released_eV": {"HSE06": 0.51, "DD-r²SCAN": 1.15, "HISS": 1.06, "r²SCAN": -0.3}, "barrier_rests_on_an_extended_curve_in": "HSE06, DD-r²SCAN, HISS and r²SCAN", "barrier_on_the_curves_eV": {"DD-r²SCAN": 0.02, "HISS": 0.04}, "Marcus's_barrier_eV": {"HSE06": 0.16, "DD-r²SCAN": 0.01, "HISS": 0.03, "r²SCAN": 0.37}, "absorbed_light_that_frees_the_carrier_eV": {"HSE06": 2.08, "DD-r²SCAN": 2.8, "HISS": 2.77, "r²SCAN": 0.59}, "doubts_on_the_cross_section": "The coupling along the line is very weak, as it is where symmetry forbids it, so other vibrations, or a band just past the edge, may carry the capture.", "direct_multiphonon_cross_section_at_300_K_cm²": {"HSE06": 1.2e-18, "DD-r²SCAN": 2.4e-16, "HISS": 1.4e-16}, "its_range_among_the_hybrids_in_decades": 2.3, "in_HSE06": {"coupling_eV_per_u½Å": 0.0029, "coupling_taken_at": "Al_Zn–F_i(+1)", "Sommerfeld_factor_at_300_K": 1.0, "coefficient_at_300_K_cm³_per_s": 1e-11, "cross_section_cm²": {"150 K": 5.1e-20, "450 K": 4.7e-18}, "its_activation_energy_near_300_K_eV": 0.1}}, "agreement_between_methods": {"the_level_lies": {"in the gap's lower half": "HSE06, DD-r²SCAN and HISS", "outside the gap": "r²SCAN"}, "the_lower_barrier_on_the_curves_is": {"neither, within 0.05 eV or both too high": "HSE06", "the hole's": "DD-r²SCAN, HISS and r²SCAN"}, "the_electron's_capture_is": {"inverted": "HSE06, DD-r²SCAN, HISS and r²SCAN"}, "the_hole's_capture_is": {"not inverted": "HSE06, HISS and r²SCAN", "inverted": "DD-r²SCAN"}, "range_of_λ_among_the_hybrids_as_percent_of_its_mean": 8}, "atoms_in_HSE06": {"orbital_that_takes_the_carrier": "By Löwdin's projections at x = 0.5 and one k-point, which can make like atoms differ, it has 74% on O1 (mostly p) and 6% on F1 (mostly p), and 1% on the half of the atoms that is furthest from the defect.", "bonds_and_near_distances_that_change_most_Å_from_+1_to_0": ["Zn1–O1 2.624 → 2.098", "Zn2–F1 2.522 → 2.114", "Ga1–O9 2.183 → 2.367", "Ga3–O3 2.375 → 2.236", "Ga1–O1 1.873 → 1.781", "Zn1–O10 1.948 → 2.032"], "columns": "atom | place at x = 0, in Å from the defect's middle | move to x = 1, in Å | moments at x = 0 and 1, in μB | Bader charges likewise", "nearest_atoms": ["Al1 | 1.11 0.62 -0.19 | -0.12 -0.07 0.09 | 0.01 0.00 | 2.60 2.60", "O1 | 0.33 -1.02 0.09 | -0.33 0.14 0.23 | 0.77 0.00 | -0.88 -1.47", "F1 | -0.70 0.85 0.01 | -0.01 0.41 -0.14 | 0.08 0.00 | -0.82 -0.85", "O2 | 2.69 -0.22 0.07 | -0.04 -0.03 0.04 | 0.03 0.00 | -1.46 -1.46", "O3 | 1.18 2.42 0.06 | 0.07 -0.01 0.09 | 0.00 0.00 | -1.47 -1.45", "O4 | 0.98 0.56 -2.04 | -0.01 -0.04 0.05 | 0.00 0.00 | -1.43 -1.42", "Ga1 | -0.64 -2.61 -0.16 | 0.05 0.10 0.01 | 0.02 0.00 | 1.99 1.98", "Ga2 | -2.59 0.75 -0.14 | 0.05 0.01 0.03 | 0.00 0.00 | 2.01 2.02", "O5 | 1.07 0.62 2.02 | 0.04 0.03 0.04 | 0.00 0.00 | -1.37 -1.39", "Zn1 | -0.64 -0.42 2.45 | 0.04 -0.08 -0.16 | 0.00 0.00 | 1.36 1.37", "O6 | -2.51 2.58 0.10 | -0.09 0.03 0.05 | 0.00 0.00 | -1.33 -1.34", "Zn2 | -0.64 3.36 -0.16 | -0.01 0.01 0.03 | 0.00 0.00 | 1.39 1.40", "O7 | 0.99 -3.46 0.12 | 0.00 -0.01 0.01 | 0.04 0.00 | -1.32 -1.34", "O8 | -2.36 0.48 1.93 | 0.02 0.01 -0.03 | 0.00 0.00 | -1.33 -1.33", "O9 | -0.77 -2.35 2.01 | 0.02 -0.13 0.21 | 0.00 0.00 | -1.33 -1.35", "Ga3 | 1.04 2.48 2.43 | 0.03 0.03 -0.06 | 0.00 0.00 | 1.98 1.99", "O10 | -0.62 -0.36 4.39 | 0.00 0.00 -0.08 | 0.00 0.00 | -1.31 -1.30"]}, "curves_in_HSE06": {"columns": "x | Q in u½Å | the cell's energy in eV above its own minimum, of Al_Zn–F_i(+1) | of Al_Zn–F_i(0). Brackets mark a point that the curve leaves out, as one charge's electrons are changing their state there or before it, and a dash one that wasn't obtained.", "points": ["-1.39 | -6.23 | 2.599 | (5.793)", "-1.03 | -4.63 | 1.407 | 4.349", "-0.69 | -3.10 | 0.612 | 3.178", "-0.35 | -1.58 | 0.155 | 2.190", "0.00 | 0.00 | 0.000 | 1.313", "0.25 | 1.12 | 0.072 | 0.797", "0.50 | 2.25 | 0.272 | 0.386", "0.75 | 3.37 | (0.486) | 0.106", "1.00 | 4.50 | (0.600) | 0.000", "1.29 | 5.82 | (0.834) | 0.189", "1.51 | 6.80 | (1.275) | 0.642", "1.72 | 7.75 | – | 1.449", "1.92 | 8.64 | – | 2.658"]}, "host_crystal": {"primitive_cell_Å": ["6.6346 0.0248 0.0275", "-1.6479 2.8543 0.0000", "1.6985 0.9806 8.6074"], "supercell_matrix": [[-2, -3, 1], [0, 3, -1], [-1, -3, -1]], "nearest_image_Å": 13.2, "means_over_directions_in_r²SCAN": {"optical_permittivity": 4.05, "static_permittivity": 11.9, "mean_longitudinal_optical_phonon_meV": 70}, "masses_of_one_band_and_valley_in_HSE06": {"electron": {"density_of_states": 0.25, "harmonic_mean": 0.25}, "hole": {"density_of_states": 2.1, "harmonic_mean": 1.7}}}, "notes_on_the_results": {"notes_with_values_in_HSE06_unless_they_name_another_method": ["The search for starts, in HSE06 or r²SCAN, met a state well under its own lowest Al_Zn–F_i(+1), at this charge or another, in which the host had rearranged further or another defect had formed. That state wasn't taken as a start.", "In HSE06, DD-r²SCAN and HISS the carrier changes its orbital on the defect between the minima. The curves keep to one orbital, so barriers beyond that change are less sure.", "In r²SCAN an atom ended over 0.25 Å from its start, so the values are for another structure than HSE06's.", "In r²SCAN the level lies outside the gap, so one of the two charges would give up its carrier to a band.", "In r²SCAN an atom moves by over 0.6 Å, so one straight vibration describes the change only roughly."]}, "run_times": ["HSE06 relaxation and search for lower electronic states in our DFT code, 3 runs (169 atoms): 25 to 45 s each on one H100.", "HSE06 in our DFT code: both charges' relaxations, the points of both curves, and the searches for lower electronic states (169 atoms): 264 s on one H100.", "HSE06 relaxation of the perfect supercell, and band edges in the primitive cell, in our DFT code (168 atoms): 20 s on one H200.", "HSE06 electron–phonon couplings with the band edges in our DFT code (169 atoms): 190 s on one H100.", "DD-r²SCAN in our DFT code: both charges' relaxations, the points of both curves, and the searches for lower electronic states (169 atoms): 332 s on one H100.", "DD-r²SCAN relaxation of the perfect supercell, and band edges in the primitive cell, in our DFT code (168 atoms): 20 s on one H200.", "HISS in our DFT code: both charges' relaxations, the points of both curves, and the searches for lower electronic states (169 atoms): 340 s on one H100.", "HISS relaxation of the perfect supercell, and band edges in the primitive cell, in our DFT code (168 atoms): 41 s on one H200.", "r²SCAN in our DFT code: both charges' relaxations, the points of both curves, and the searches for lower electronic states (169 atoms): 1,557 s on 32 vCPUs (AMD EPYC 9755).", "r²SCAN relaxation of the perfect supercell, and band edges in the primitive cell, in our DFT code (168 atoms): 36 s on 32 vCPUs (AMD EPYC)."]}